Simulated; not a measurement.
{"formula": "Sr2Ge2Se5", "space_group": "P2_1/c", "property": "point defect", "of": {"defect": "S on Se's site", "site": ["Se", "4e", 0.3224, 0.5079, 0.286]}, "method": {"name": "r²SCAN+rVV10 supercell at one k-point, searched from several starting structures in PBEsol, corrected for its size, and set against HSE06's band edges", "program": "VASP 6.6.1, with our DFT code for the band edges and the permittivity, and pydefect 0.10.1 for the correction"}, "notes": ["The remaining notes are on the crystal's structure and ground state.", "The gap in r²SCAN+rVV10 is typically 20 to 30% too narrow, by our tests."], "caution": "Some of these results are doubtful; see the notes after them.", "values": {"host_band_gap_eV": 2.15, "stable_charges": [0], "further_charges_may_be_stable": true, "transition_levels": [], "formation_energy_with_fermi_level_at_valence_band_top_eV": {"0": 0.0, "-1": 2.46, "-2": 4.82, "-3": 7.24}, "formation_energy_with_fermi_level_in_mid_gap_eV": 0.0, "growth_for_these_energies": {"favours_the_defect": "most", "chemical_potentials_from_elements_at_0_K_eV": {"S": -0.58, "Se": -0.36}, "in_equilibrium_with": ["solid Sr₂Ge₂S₅ (structure by analogy)"]}}, "structure": {"cell": {"a": 8.451, "b": 12.29, "c": 12.094, "beta": 130.58}, "sites": [["Sr", "4e", 0.0142, 0.1625, 0.4685], ["Sr", "4e", 0.4597, 0.6971, 0.5211], ["Ge", "4e", 0.1589, 0.0507, 0.1638], ["Ge", "4e", 0.4861, 0.0195, 0.6879], ["Se", "4e", 0.0656, 0.2056, 0.2214], ["Se", "4e", 0.0996, 0.0887, 0.9406], ["Se", "4e", 0.253, 0.5575, 0.9575], ["Se", "4e", 0.3224, 0.5079, 0.286], ["Se", "4e", 0.4776, 0.7125, 0.7928]], "relaxed_in": "r²SCAN+rVV10", "starting_structure": "a calculated one from the Materials Project"}, "ground_state": {"method": "r²SCAN+rVV10", "program": "our DFT code", "energy_above_hull_meV_per_atom": 0, "magnetic_order": "none"}, "notes_on_the_results": {"notes": ["Charges from +2 to −4 were calculated, in a supercell of 72 atoms whose images lie 12.1 Å apart. There, at one mean-value k-point, away from Γ, VASP relaxed 27 defect structures with PBEsol, and then, with r²SCAN+rVV10, the best at each charge that the defect held. A relaxation stops, often at its first step in the second functional, once it is predicted to gain under 4 meV more in the first or 8 meV in the second, and that gain is counted. One that runs out of steps may have up to 50 meV left. The size correction (after Kumagai and Oba) uses a static permittivity of 11.5 to 15.6 by axis. Of three sites it is on the one that is lowest at a charge of 0, by 0.03 and 0.09 eV in PBEsol. Its other charges were started only there, and on another site its levels may differ. Of the five sites that Se has, only three were calculated.", "Aligned by the mean electrostatic potential, HSE06's valence-band top lies 0.30 eV below r²SCAN+rVV10's, and its conduction-band bottom 0.21 eV above r²SCAN+rVV10's, whose gap is 1.63 eV with the supercell's settings. Unless it is said below, a deep level stays put while those edges move, so its depth changes by that edge's shift.", "No negative state was found to be stable in the gap (though the crossing (0/−1) lies only 0.31 eV inside the conduction band).", "At a charge of 0, it has 1 Ge at 2.23 Å, where Se had 1 Ge at 2.36 Å. At a charge of +2, it has 1 Se at 2.23 Å, where Se had 1 Ge at 2.36 Å (of which 1 Ge is now 4.31 Å away), and lies 0.8 Å off the site, and 2 Ge atoms have moved 0.9 to 1.1 Å off their sites. At a charge of +1 the defect has the localised hole. It is shared by two Se, which close from 3.85 to 3.25 Å and hold 39% and 35% of its orbital.", "At a charge of −2 it or the atoms near it can rearrange, but the best such structure that was found misses being stable by 0.52 eV where it comes nearest: it has 1 Ge at 2.24 Å, where Se had 1 Ge at 2.36 Å.", "These further numbers aren't settled. The distortion that traps the hole costs 0.69 eV, so that its light would peak at 1.33 eV.", "At a charge of +1 no opposite charge draws the hole, and the perfect crystal may trap one about as deeply, as it did in about half of our other such cases. So that charge's energy and levels aren't settled. Whether a charge more positive than 0 is stable isn't known, since that turns on an energy that this method can't give.", "These numbers aren't settled, and are only for information. With the Fermi level at the valence-band top, the formation energy came out at −0.23 eV at a charge of +2, −0.12 eV at +1 and 9.60 eV at −4. A localised carrier's energy is from an orbital of the distorted cell without it, and moves with its band edge from r²SCAN to HSE06. Counted from the valence-band top, the runs put the level (+2/+1) at 0.10 eV and the level (+1/0) at 0.12 eV.", "At a charge of −1 and −3, where it isn't stable, the last carriers may be the band's own, which only so small a cell holds near the defect. An electron that might trap itself beside it wasn't sought. Only the nearest neighbours are listed, so longer bonds may be left out."], "on_the_method": {"known_error": "This sort of defect wasn't checked systematically, but donors' levels deeper than 0.1 eV were 0.4 eV from measured ones on average, and anion vacancies' 0.6 eV; formation energies were 0.5 eV off for Schottky and Frenkel pairs, nearly all in halides, and a like calculation of neutral oxygen vacancies was 0.8 eV off."}}, "run_times": {"this_property": ["Our DFT code, r²SCAN single point (36 atoms, 12 k-points): 48 s on 4 vCPUs (AMD EPYC).", "Our DFT code, r²SCAN single point (36 atoms, 54 k-points): 38 s on 16 vCPUs (AMD EPYC).", "Our DFT code, r²SCAN single point with band energies, 3 runs (36 atoms, 12 k-points): from 33 s (bands at 29 k-points) to 57 s (bands at 54 k-points) on 16 vCPUs (AMD EPYC), summing to 2.0 min.", "Our DFT code, HSE06 single point with band energies (36 atoms, 8 k-points, bands at 2 k-points): 6.0 min on 32 vCPUs (AMD EPYC).", "Our DFT code, r²SCAN single point with band energies (36 atoms, 24 k-points, bands at 4 k-points): 19 s on 16 vCPUs (AMD EPYC).", "Our DFT code, r²SCAN DFPT Γ-point phonons, permittivity and Born charges with their ground state (36 atoms, 24 k-points, further k-points of its own for the field's response): 7.3 min on 16 vCPUs (AMD EPYC).", "pydefect, finite-size charge corrections, 36 runs: 2 to 3 s each on 4 vCPUs (AMD EPYC), summing to 87 s.", "Its runs, timed or not, include those on the perfect crystal, and any on an element, but not those behind its hull of competing phases."]}}